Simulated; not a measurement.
{"formula": "Sr2La2MgRu3O12", "space_group": "P1", "property": "orbital make-up of the electronic states", "method": {"name": "r²SCAN, with Löwdin's projections of the states", "program": "our DFT code", "known_error": "In our tests on 61 crystals, our DFT code and VASP agreed within 0.05 eV on a centre and 1 point on a share nine times in ten, but another choice of orbitals often changes a share by 10 to 60% of itself, and typically moves a centre by 0.1 eV, or by 0.3 for an early metal's d and 0.7 for a metal's p."}, "notes": ["Our DFT code projects the states on free atoms' orbitals, made orthogonal by Löwdin's method, and our own script averages over energy, so counts and shares are approximate.", "A shell's centre is the mean energy of the middle 80% of its filled states, over all its element's atoms, and its marks are the means around their 10% and 90% points. Its count includes its share of the bonds, so a formally empty shell has one too.", "What a shell has below the lowest energy that is counted, as in the 2s bands of N, O and F, is left out, so its count can be short.", "Energies are from the Fermi level, and states are counted down to −12 eV. A shell may have gaps between its marks, so its centre is a mean and needn't be a level. Weight in a distant band can pull a mark far out, and the centre too.", "Densities of states are of both spins, and are converged to about 5%, except beside narrow peaks and in dips. Those at the Fermi level are averaged over about 0.1 eV, so beside a steep edge they take in its tail.", "The rest of the states lies in shells that aren't named, such as most elements' outer s, or in no orbital, as between the atoms. Most metals' empty p shells aren't projected on, so their neighbours' counts and shares take in part of that weight.", "The empty d shell of Sr is projected on for the shares, and not for the counts.", "The d shells of Sr and La are wide enough to take in part of the neighbours' states, so their weight in the filled states and at the Fermi level can be too high.", "The f shell of La is empty in the free atom, so its count is mixed in from other states, and its weight in the filled states and at the Fermi level depends much on the projection.", "The remaining notes are on the crystal's structure and ground state.", "Without a U, r²SCAN can turn an insulating oxide or halide with moments into a metal.", "r²SCAN can give a metal moments that are too large, or that the real one lacks, and can choose the wrong order."], "caution": "The crystal's structure or ground state is in some doubt; see the notes after the results.", "values": {"filled_shells": {"La 5d": {"electrons_per_atom": 1.2, "centre_eV": -4.66, "lower_mark_eV": -6.7, "upper_mark_eV": -2.2}, "La 4f": {"electrons_per_atom": 0.2, "centre_eV": -3.55, "lower_mark_eV": -5.8, "upper_mark_eV": -1.3}, "Ru 4d": {"electrons_per_atom": 5.9, "centre_eV": -4.13, "lower_mark_eV": -7.1, "upper_mark_eV": -0.7}, "O 2p": {"electrons_per_atom": 5.0, "centre_eV": -4.26, "lower_mark_eV": -6.7, "upper_mark_eV": -2.2}}, "states_at_the_fermi_level_per_eV_per_atom": 0.058, "mean_states_per_eV_per_atom_in_ranges_from_the_fermi_level": {"−1.5 to 0 eV": 0.31, "−0.3 to 0 eV": 0.097, "0 to 0.3 eV": 0.26, "0 to 1.5 eV": 0.24}, "shares_at_the_fermi_level_percent": {"Ru 4d": 66, "O 2p": 28, "La 5d": 2, "Sr 4d": 1, "La 4f": 1, "the rest": 2}, "states_at_the_fermi_level_per_eV_per_atom_of_its_element": {"Sr 4d": 0.007, "La 5d": 0.014, "La 4f": 0.005, "Ru 4d": 0.25, "O 2p": 0.027}}, "structure": {"cell": {"a": 5.585, "b": 5.58, "c": 7.867, "alpha": 90.11, "beta": 89.61, "gamma": 90.02}, "sites": [["Sr", "1a", 0, 0, 0], ["Sr", "1a", 0.4403, 0.5048, 0.4896], ["La", "1a", 0.5012, 0.5107, 0.0001], ["La", "1a", 0.9321, 0.0175, 0.4889], ["Mg", "1a", 0.4661, 0.0065, 0.2448], ["Ru", "1a", 0.4692, 0.0077, 0.7449], ["Ru", "1a", 0.9697, 0.5061, 0.2439], ["Ru", "1a", 0.9703, 0.508, 0.7451], ["O", "1a", 0.1763, 0.2154, 0.7057], ["O", "1a", 0.1796, 0.2284, 0.2808], ["O", "1a", 0.2482, 0.7156, 0.2084], ["O", "1a", 0.263, 0.7128, 0.784], ["O", "1a", 0.46, 0.0786, 0.9891], ["O", "1a", 0.4843, 0.9499, 0.5014], ["O", "1a", 0.6839, 0.2954, 0.7075], ["O", "1a", 0.6987, 0.2868, 0.2772], ["O", "1a", 0.755, 0.7918, 0.782], ["O", "1a", 0.7497, 0.7755, 0.2137], ["O", "1a", 0.9566, 0.4413, 0.9977], ["O", "1a", 0.9762, 0.5833, 0.4913]], "relaxed_in": "r²SCAN", "starting_structure": "a calculated one from the Materials Project"}, "ground_state": {"method": "r²SCAN", "program": "our DFT code", "energy_above_hull_meV_per_atom": 4, "magnetic_order": "ferromagnetic"}, "notes_on_the_results": {"notes": ["Within 1.5 eV of the Fermi level the density of states, per eV and atom and averaged over about 0.1 eV, is highest (0.49) at −1.20 eV. It stays above half of that from −1.78 to −0.43 eV, which reaches beyond those 1.5 eV. Within 1.5 eV of the Fermi level it is lowest (0.054) at −0.05 eV.", "The remaining notes are on the crystal's structure and ground state.", "Learned potentials relaxed some other structures of this formula and put them higher, and DFT didn't calculate them, so one may still be lower.", "The ground state leaves out spin–orbit coupling, which is strong on Ru, and can change or remove the moments, and with them the order and any gap."]}, "run_times": {"this_property": ["Our DFT code, r²SCAN single point with density of states, 2 runs (20 atoms, 245 k-points, 1,296-point k-mesh for the density of states, spin-polarised): 12 to 13 min each on 16 vCPUs (AMD EPYC).", "Of these, the runs added for the analysis of the shells (methods run: r²SCAN) used 3.4 vCPU-hours.", "Of these, the runs added for the analysis of the Fermi level (methods run: r²SCAN) used 3.3 vCPU-hours.", "A calculation may also rest on runs that weren't added for it."]}}